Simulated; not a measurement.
{"film": "Rh", "face": "Rh(111)", "precursor": "Rh(C2H4)2(acac)", "co_reactants": ["O2", "CH3OH"], "abbreviations": {"Hacac": "acetylacetone (enol), C5H8O2", "acac": "acetylacetonate, C5H7O2"}, "about": "A calculated cycle of thermal atomic layer deposition (ALD), in growth on one face of the film itself, so it says nothing of nucleation on another material. Its values are calculated, and use a measurement only where they say so. The precursor and the process may never have been tried, and volatility wasn't calculated. * marks an adsorbed species, (g) a gas and (s) a solid. Formulas show which atoms are joined, and no multiple bonds.", "caveat": "In rev-vdW-DF2's tests of this slab with Cl, CO and an adatom, a finer k-mesh than the energies' moved an energy of adsorption by up to 0.01 eV (0.6%), a wider cell (where the site was the same) by 0.04 eV (2.1%), and more held layers by 0.06 eV (3.0%), where the percentages are of those energies' mean size. The clean slab has no moment in rev-vdW-DF2, but r²SCAN+rVV10 has a magnetic state that is 3 meV an atom lower, which isn't used.", "series": ["Thermal ALD on Rh(111) with O2 and then CH3OH, in which the metal's precursor changes", "Thermal ALD on Rh(111) from Rh(C2H4)2(acac), in which the co-reactant changes", "Thermal ALD from Rh(C2H4)2(acac) and O2 and then CH3OH, in which the film or its face changes"], "conditions": "Rh(C2H4)2(acac) at 10 Pa for 2 s, then O2 at 100 Pa for 10 s, then CH3OH at 100 Pa for 10 s, each followed by 5 s in vacuum.", "method": {"slab": "The slab was cut from the crystal at rev-vdW-DF2's lattice (a = 3.811 Å), and is 6.6 Å thick, with its lowest 50% of atoms held.", "dft": "Plane-wave PAW DFT in our DFT code. Each adsorbed fragment and each step was calculated alone on a slab about 11 to 14 Å wide. Learned potentials proposed poses and paths, and rev-vdW-DF2 gave the structures and the adsorbates' harmonic vibrations. r²SCAN+rVV10, optB88-vdW and RPBE are single points on those. optB88-vdW is close kin to rev-vdW-DF2, so their agreement shows little. RPBE has no dispersion, and can leave a molecule unbound on those structures, which acts as a false barrier to its landing, so its kinetics means little for bulky precursors.", "network": "The steps were listed by rule: the loss of each ligand, the scissions of small fragments, chosen transfers of H and of ligands, and the ways to volatile products. A step outside that list may be faster. A metal complex or silane that any of our cycles doses is taken only in the pose in which it lands, even where a step makes it on the face. Some have a form that is lower by 0.2 to about 2 eV, so such a step can be far too slow. A larger ligand breaks down only by the one or two routes that a rough search with the learned potential PET-MAD found easiest, and takes H in one order. That choice matters: for one Ru precursor, adding other cycles' carbon fragments cut the growth 7 to 600 times, and the precursor's own deposition thousands of times.", "rates": "Harmonic transition-state theory, on the adsorbates' own modes less a saddle's lowest, with those under 50 cm⁻¹ raised to that, and ideal gases with their full entropy. There's no tunnelling, and equivalent paths count once. Diffusion and a molecule's landing in its adsorbed state are assumed to have no barrier. An atom joins or leaves a solid, with no barrier, as a bare adatom. On a flat face a lone one usually lies well above the solid, so the last ligand may leave more easily at a real step or island. A metal atom can also do so with one of the face's O, as at a kink, and in a further run with one halogen. Either can give etching, which may or may not be real. Where DFT's layers of a compound film's own elements, or of Al or Zn, gather into islands, atoms also pass straight between those and the solids, which can speed etching as well as growth, though a step's values are a lone adatom's. Other atoms first have to leave theirs.", "simulation": "Our own mean-field rate equations, with 15 sites a nm² and nothing fitted to measurements, ran from the clean face for up to 100 cycles. Residues can go on building up for thousands, so even a growth that isn't marked as still changing may later fall, or stop. By-products never return, one with a metal, Si or B but no C or H leaves no faster than its vapour pressure in that functional allows (where it isn't also a reactant, and the calculated solids and 100 Pa of O2 can make it up; RPBE's is often many powers of ten above the others', and can give false etching), and the face keeps its structure. In a cycle, residues stay on top and block the face, and a solid that their chemical potentials favour is only noted. The precursor was also run by itself, on the steps that all its cycles on this face share, and once more with its metal's carbides, nitrides, oxides and phosphides free to grow and one atomic layer of the film within reach. Any carbon of its own can also become graphite, with no barrier, in a third such run, and in no other. In those three its own O, and its N except on a nitride, are crowded as its other fragments are. No other solid has a surface of its own, so the model can miss the growth of an oxide that ends a real window. The cycles ended sooner only where they repeated exactly, or were very slow to integrate. Any others are marked as still changing if their deposit varied by over 5% plus 0.005 atoms a nm² in the last 30, unless they swing. A swing's mean can depend on the time steps. Bare foreign adatoms that are under 1e-20 a site name no solid, unless the face also holds islands of them, or bare carbon chains.", "crowding": "A fragment's binding weakens as in DFT's layers of it, or of one with the same two or more atoms other than H, and steeply beyond the densest, which a small cell can make too sharp for a large ligand. Any other, and NH3, is raised by the layer's spreading pressure times its van der Waals footprint, and if it's volatile by at most its binding. Any attraction in DFT's layers is left out, unless single atoms gather into islands. A gas with a calculated vapour pressure counts as volatile above 1e-4 Pa, a sharp switch that can itself start or stop the growth. Only this cycle's own layers lend their curves, so another cycle on this face may crowd the same fragment differently. A molecule that may lie on top of the layer takes almost no room, so one that evaporates slowly can pile up past a layer. A metal complex's saddle is raised as its reactants are, and any other by the mean of its two sides. There are no hydrogen bonds between unlike species, so NH3 and H2O are hindered too much. In 5678 of our rev-vdW-DF2 calculations of a fragment or a saddle in a layer of another, made after this rule was chosen, the mean rise was 0.52 eV, and 0.80 eV by this rule, whose mean error was 0.50 eV (77% of the rises' mean size). 40% of those layers were of O, CO, Cl or F, and 75% on pure metals. A full layer can jam, since a step's products need their whole size in it, which can give a false lack of growth. Growth can be very sensitive to those sizes: making one residue 7% smaller cut one cycle's a hundredfold, and giving fragments that differ only in H their own sizes, in place of one, moved some onsets by over 200 K, in several functionals alike. The model also assumes that H crowds only H, that bare metal atoms crowd only each other, that a co-reactant's own O, N, halogen, Si, B, Al or Zn species crowd only each other (but for O beside a halide or oxide precursor), and that all the rest crowd each other. In DFT's layers those groups do crowd each other. The assumption stands in for a real layer's defects and for reactions on top of it, so the groups' amounts can add up to more than a real face holds. One further run has a single group. Where a layer was calculated in two cells, and its lone fragment binds more strongly in the wider one than in the narrower, that gain is left out, as is any smaller repulsion."}, "checks_against_measurements": ["This model missed our pass mark against published processes (70% of each outcome right, and temperatures within 50 K, better than guessing their median and 75% in order). So did an earlier version, whose cases guided its changes. It ran at its own doses, on flat faces, and is fitted to no case, but wasn't built blind to any. Growth counted, self-limited or not, at any temperature that the paper tried, unless one foreign solid stayed favoured. The figures are rev-vdW-DF2's. Its new cases are too few for a pass. Of 6 processes that grew the metal, it grew it in 3, but all of those are just old cases with one more dose. In 6 that grew an oxide or a nitride, it grew no metal, but nothing else either. For 7 precursors, its temperatures of decomposition were a mean 219 K from the published ones (42% of the absolute temperature; +162 K with its sign), or 120 K (23%; +40 K) if their carbon can become graphite, against 85 K for guessing their median. Many of the published ones are only upper bounds, and one is disputed. On the old cases, which are no test of the changes, it grew the metal in 19 of the 24 that did (RPBE in 4, and rev-vdW-DF2 in 2 if every adsorbate crowds every other), and wrongly in 3 of the 11 that didn't. It was off by 78 K (16%; +58 K) in 18 lowest reported temperatures of growth, against 47 K for guessing, and by 267 K (50%; +255 K) in 8 of decomposition, or 126 K (24%; +37 K) with graphite, against 86 K. Temperatures outside 50 to 650 °C count as those ends, and without graphite 9 of the 15 precursors didn't decompose below 650 °C. Most of the processes that grew the metal burn the ligands of Ru, Rh or Ir, and none confirms the model's growth from a chloride, or of a silicide or an aluminide.", "Against the tabulated enthalpies of 26 whole reactions of 12 precursors (halides, carbonyls and RuO₄), for each molecule of precursor, the mean absolute error was 1.57 eV (47% of the mean size) in rev-vdW-DF2, 1.59 (47%) in r²SCAN+rVV10, 1.94 (57%) in optB88-vdW and 1.76 (52%) in RPBE. Every one was too far uphill in every method, so the methods' spread doesn't show this error. VASP repeated three of them in all but RPBE, and was a further 0.05 to 0.36 eV uphill (2% to 13% of the error). In rev-vdW-DF2, 93 differences between them of over 0.3 eV (5.1 on average) were 15% off, and 95% had the right sign. So rev-vdW-DF2 missed our pass mark (0.5 eV and 15%). For 3 that burn two precursors' ligands, the mean absolute error was 5.53 eV (8.9% of the mean size) in rev-vdW-DF2, 4.46 (7.1%) in r²SCAN+rVV10, 5.67 (9.1%) in optB88-vdW and 4.88 (7.8%) in RPBE. So rev-vdW-DF2 missed our pass mark (the same).", "Against 15 barriers of small molecules on Ru, Rh, Ir and NiAl, derived from measurements (three are those of functionals that match molecular beams, one of them RPBE), the mean absolute error was 0.41 eV (46% of the mean size) in rev-vdW-DF2, 0.50 (55%) in r²SCAN+rVV10, 0.35 (39%) in optB88-vdW and 0.16 (18%) in RPBE. On average rev-vdW-DF2 put the 7 from the gas 0.56 eV (77%) too low, the 5 splittings on the surface 0.29 eV (31%) too low and the 3 recombinations 0.28 eV (22%) too high. In rev-vdW-DF2, 29 differences between them of over 0.2 eV (0.87 on average) were 58% off, and 86% had the right sign. So rev-vdW-DF2 missed our pass mark (0.2 eV and 25%, with differences under 50% off and 85% right in sign). RPBE met it. Trends between faces are barely tested. No measured case had a halogen, a precursor or a large ligand, or was on Mo or a silicide.", "Against 9 binding energies of H, O and small molecules on Ru, Rh and Ir, derived from measurements, the mean absolute error was 0.33 eV (29% of the mean size) in rev-vdW-DF2, 0.49 (43%) in r²SCAN+rVV10, 0.33 (29%) in optB88-vdW and 0.29 (25%) in RPBE. In rev-vdW-DF2, all of them were too strong. RPBE's error is mostly that of NH₃ and two alkanes, which it binds too weakly or not at all. In rev-vdW-DF2, 7 differences between them of over 0.2 eV (0.61 on average) were 25% off, and 100% had the right sign. So rev-vdW-DF2 missed our pass mark (0.2 eV and 25%, with differences under 50% off and 85% right in sign). Trends between faces are barely tested. No measured case had a halogen, a precursor or a large ligand, or was on Mo or a compound."], "this_network": {"fragments": 65, "steps": {"with a saddle": 123, "with an estimated top": 3, "left out for want of a value": 1}, "layers": 12, "left_out": ["CH2* + O* → CH* + OH*"]}, "how_steps_are_given": "Each functional's list is the reaction energy and the barrier (electronic, in eV), and log10 of the rate constant per second at 200, 300 and 400 °C. All are for the bare face, and count from reactants that lie apart, so crowding changes them. A rate is the constant times each reactant's coverage, and a landing's is for one site at its dose's pressure. The bonds and the prefactor are rev-vdW-DF2's, and the prefactor goes with the electronic barrier at 300 °C. The lists of fastest steps rank only scissions, chosen transfers and desorption, and not additions or most other reverse steps, which may be faster.", "cycle": {"simulation": "rev-vdW-DF2's at 250 °C", "outcome": "self-limited growth", "its last cycle's balance for each Rh atom, to two figures, without traces but with side reactions, which an endless supply of gas can make huge": "Rh(C2H4)2(acac)(g) + 7.1 CH3OH(g) + 5.6 O2(g) → Rh(s) + 1.9 C2H4(g) + 6 CO2(g) + 6.2 CO(g) + 16 H2(g) + 2.1 H2O(g)", "route": "One closed route along that cycle's net flows, for one unit of Rh. Others run beside it, so its net reaction needn't be the balance. On balance this route takes up no CH3OH.", "net": {"reaction": "Rh(C2H4)2(acac)(g) + 7 O2(g) → Rh(s) + 7 CO2(g) + 2 CO(g) + 15/2 H2(g)", "electronic energy, and free energy at 200, 300 and 400 °C with each gas at 1 bar, in eV": {"rev-vdW-DF2": [-24.66, -30.94, -31.97, -33.02], "r²SCAN+rVV10": [-23.51, -29.79, -30.82, -31.87], "optB88-vdW": [-24.86, -31.15, -32.18, -33.23], "RPBE": [-24.75, -31.04, -32.07, -33.12]}, "agreement": "The functionals agree on the sign at 300 °C, where they differ by up to 1.36 eV, or 4% of its mean size.", "by_other_methods": {"about": "Enthalpy at 298 K, partly from measurement. The gases and the solid's free atoms are in each method, in Gaussians, with rev-vdW-DF2's vibrations. The atoms condense by their elements' measured enthalpies of sublimation (CRC Handbook, 2000), and a compound forms from its elements in rev-vdW-DF2. It has no spin–orbit coupling, whose lowering of a heavy atom would put deposition further downhill. No rate or simulation uses it. Against the tabulated enthalpies of 12 reductions of gaseous halides and oxides by H₂, the mean absolute error was 0.46 eV (20% of the mean size) in ωB97M-V, 0.55 (23%) in ωB97M(2) and 0.35 (15%) in CCSD(T). So ωB97M-V missed our pass mark (0.5 eV and 15%). On the 26 reactions by which the slabs' methods were checked, the mean absolute error was 0.72 eV (21% of the mean size) in ωB97M-V, 0.85 (25%) in ωB97M(2) and 0.32 (9.4%) in CCSD(T). On the 3 that burn ligands, the mean absolute error was 1.68 eV (2.7% of the mean size) in ωB97M-V, 1.68 (2.7%) in ωB97M(2) and 0.32 (2.1%) in CCSD(T) (on the 1 that gave a value). No scored case had Rh or Ir.", "enthalpy_at_25_°C_eV": {"CCSD(T)": -28.0, "ωB97M-V": -27.59, "ωB97M(2)": -27.48}}}, "doses": [{"dose": "Rh(C2H4)2(acac)", "sum": "Rh(C2H4)2(acac)(g) → Rh(s) + 2 CO(g) + 11/2 H2(g) + 2 CHC* + 2 CH* + C*", "steps": [{"step": "Rh(C2H4)2(acac)(g) → Rh(C2H4)2(acac)*", "rev-vdW-DF2": [-2.46, 0.0, 3.7, 3.7, 3.6], "r²SCAN+rVV10": [-3.12, 0.0, 3.7, 3.7, 3.6], "optB88-vdW": [-2.48, 0.0, 3.7, 3.7, 3.6], "RPBE": [0.47, 0.47, -8.3, -7.4, -6.8]}, {"step": "Rh(C2H4)2(acac)* → Rh(CH3C(O)CHC(CH2)O)(C2H4)2* + H*", "rev-vdW-DF2": [-0.34, 0.45, 9.5, 10.1, 10.5], "r²SCAN+rVV10": [-0.42, 0.39, 10.1, 10.6, 10.9], "optB88-vdW": [-0.22, 0.54, 8.4, 9.2, 9.8], "RPBE": [-0.2, 0.55, 8.3, 9.1, 9.7], "bonds_at_the_saddle": "C–H 1.40 Å", "log10_prefactor": 14.0}, {"step": "Rh(CH3C(O)CHC(CH2)O)(C2H4)2* → Rh(C2H4)2* + CH3C(O)CHC(CH2)O*", "rev-vdW-DF2": [0.05, 0.43, 9.0, 9.8, 10.4], "r²SCAN+rVV10": [0.03, 0.37, 9.6, 10.3, 10.8], "optB88-vdW": [0.04, 0.36, 9.7, 10.4, 10.9], "RPBE": [-0.23, 0.31, 10.2, 10.8, 11.2], "bonds_at_the_saddle": "Rh–O 2.47 Å", "log10_prefactor": 13.6}, {"step": "CH3C(O)CHC(CH2)O* → CH2C(O)CHC(CH2)O* + H*", "rev-vdW-DF2": [-0.4, 0.26, 10.7, 10.9, 11.1], "r²SCAN+rVV10": [-0.52, 0.2, 11.3, 11.4, 11.6], "optB88-vdW": [-0.29, 0.39, 9.3, 9.8, 10.2], "RPBE": [-0.12, 0.52, 7.9, 8.7, 9.2], "bonds_at_the_saddle": "C–H 1.44 Å", "log10_prefactor": 13.2}, {"step": "CH2C(O)CHC(CH2)O* → CH2C(O)CHC(CH)O* + H*", "rev-vdW-DF2": [0.54, 1.13, 3.2, 5.1, 6.4], "r²SCAN+rVV10": [0.63, 1.24, 2.0, 4.1, 5.5], "optB88-vdW": [0.62, 1.2, 2.4, 4.4, 5.8], "RPBE": [0.38, 0.99, 4.7, 6.3, 7.4], "bonds_at_the_saddle": "C–H 1.58 Å", "log10_prefactor": 15.0}, {"step": "CH2C(O)CHC(CH)O* → CH2C(O)CHCO* + CH*", "rev-vdW-DF2": [-0.68, 0.52, 7.8, 8.7, 9.4], "r²SCAN+rVV10": [-0.86, 0.52, 7.8, 8.7, 9.4], "optB88-vdW": [-0.59, 0.6, 7.0, 8.1, 8.8], "RPBE": [-0.45, 0.65, 6.4, 7.6, 8.4], "bonds_at_the_saddle": "C–C 1.82 Å", "log10_prefactor": 13.3}, {"step": "Rh(C2H4)2* → Rh(C2H4)* + C2H4*", "rev-vdW-DF2": [-0.11, 0.09, 11.3, 11.4, 11.5], "r²SCAN+rVV10": [-0.08, 0.11, 11.2, 11.4, 11.5], "optB88-vdW": [-0.11, 0.11, 11.2, 11.3, 11.4], "RPBE": [-0.23, 0.16, 10.7, 10.9, 11.1], "bonds_at_the_saddle": "Rh–C 2.60 Å", "log10_prefactor": 12.3}, {"step": "CH2C(O)CHCO* → CH2C(CH)O* + CO*", "rev-vdW-DF2": [-0.26, 0.82, 5.4, 6.9, 7.9], "r²SCAN+rVV10": [-0.28, 0.91, 4.4, 6.1, 7.3], "optB88-vdW": [-0.23, 0.81, 5.5, 7.0, 8.0], "RPBE": [-0.44, 0.6, 7.7, 8.8, 9.6], "bonds_at_the_saddle": "C–C 1.83 Å", "log10_prefactor": 14.1}, {"step": "CH2C(CH)O* → CH2C(C)O* + H*", "rev-vdW-DF2": [-0.1, 0.45, 10.3, 10.9, 11.4], "r²SCAN+rVV10": [-0.17, 0.56, 9.1, 10.0, 10.6], "optB88-vdW": [-0.02, 0.47, 10.1, 10.8, 11.3], "RPBE": [-0.04, 0.23, 12.6, 12.9, 13.1], "bonds_at_the_saddle": "C–H 1.55 Å", "log10_prefactor": 14.9}, {"step": "CH2C(C)O* → CH2CO* + C*", "rev-vdW-DF2": [-0.29, 0.55, 8.4, 9.3, 10.0], "r²SCAN+rVV10": [-0.39, 0.65, 7.3, 8.5, 9.3], "optB88-vdW": [-0.27, 0.54, 8.5, 9.4, 10.1], "RPBE": [-0.27, 0.39, 10.1, 10.8, 11.2], "bonds_at_the_saddle": "C–C 1.99 Å", "log10_prefactor": 14.2}, {"step": "Rh(C2H4)* → Rh* + C2H4*", "rev-vdW-DF2": [0.35, 0.52, 6.8, 7.7, 8.4], "r²SCAN+rVV10": [0.32, 0.46, 7.4, 8.2, 8.8], "optB88-vdW": [0.35, 0.52, 6.7, 7.7, 8.3], "RPBE": [0.61, 0.83, 3.4, 4.9, 6.0], "bonds_at_the_saddle": "Rh–C 2.78 Å", "log10_prefactor": 12.3}, {"step": "CH2CO* → CHCO* + H*", "rev-vdW-DF2": [-0.17, 0.5, 9.6, 10.3, 10.8], "r²SCAN+rVV10": [-0.14, 0.56, 8.9, 9.7, 10.3], "optB88-vdW": [-0.12, 0.55, 9.0, 9.8, 10.4], "RPBE": [-0.26, 0.4, 10.6, 11.2, 11.6], "bonds_at_the_saddle": "C–H 1.54 Å", "log10_prefactor": 14.7}, {"step": "C2H4* → CH2CH* + H*", "times": "2", "rev-vdW-DF2": [-0.07, 0.45, 9.0, 9.5, 9.9], "r²SCAN+rVV10": [-0.17, 0.44, 9.0, 9.6, 10.0], "optB88-vdW": [0.08, 0.56, 7.8, 8.6, 9.1], "RPBE": [0.13, 0.62, 7.2, 8.1, 8.7], "bonds_at_the_saddle": "C–H 1.61 Å", "log10_prefactor": 13.5}, {"step": "CHCO* → CO* + CH*", "rev-vdW-DF2": [-1.19, 0.24, 11.0, 11.4, 11.7], "r²SCAN+rVV10": [-1.33, 0.2, 11.4, 11.8, 12.0], "optB88-vdW": [-1.13, 0.32, 10.1, 10.7, 11.0], "RPBE": [-1.11, 0.31, 10.2, 10.8, 11.1], "bonds_at_the_saddle": "C–C 1.59 Å", "log10_prefactor": 13.5}, {"step": "CH2CH* → CH2C* + H*", "times": "2", "rev-vdW-DF2": [-0.48, 0.13, 12.3, 12.5, 12.6], "r²SCAN+rVV10": [-0.53, 0.12, 12.4, 12.6, 12.6], "optB88-vdW": [-0.44, 0.17, 11.9, 12.1, 12.2], "RPBE": [-0.45, 0.15, 12.1, 12.3, 12.4], "bonds_at_the_saddle": "C–H 1.48 Å", "log10_prefactor": 13.6}, {"step": "CH2C* → CHC* + H*", "times": "2", "rev-vdW-DF2": [0.33, 1.2, 2.2, 4.2, 5.6], "r²SCAN+rVV10": [0.25, 1.17, 2.6, 4.5, 5.8], "optB88-vdW": [0.46, 1.34, 0.8, 3.0, 4.6], "RPBE": [0.49, 1.34, 0.8, 3.0, 4.6], "bonds_at_the_saddle": "C–H 1.48 Å", "log10_prefactor": 14.8}, {"step": "CO* → CO(g)", "times": "2", "rev-vdW-DF2": [2.1, 2.1, -5.7, -1.9, 0.7], "r²SCAN+rVV10": [2.3, 2.3, -7.8, -3.7, -0.8], "optB88-vdW": [2.0, 2.0, -4.6, -1.0, 1.5], "RPBE": [1.58, 1.58, -0.2, 2.7, 4.6], "log10_prefactor": 16.6}, {"step": "2 H* → H2*, with no saddle by assumption", "times": "11/2", "note": "Many starts of H2* fell apart as they relaxed on the learned potential PET-MAD, so the simulation lets it split and rejoin with no saddle, beside any path that has one. DFT didn't test that.", "reaction_energy_eV": {"rev-vdW-DF2": 0.57, "r²SCAN+rVV10": 0.62, "optB88-vdW": 0.53, "RPBE": 0.53}}, {"step": "H2* → H2(g)", "times": "11/2", "rev-vdW-DF2": [0.47, 0.47, 9.4, 10.2, 10.7], "r²SCAN+rVV10": [0.65, 0.65, 7.4, 8.6, 9.3], "optB88-vdW": [0.39, 0.39, 10.3, 10.9, 11.3], "RPBE": [0.22, 0.22, 12.0, 12.3, 12.6], "log10_prefactor": 14.3}, {"step": "Rh* → Rh(s)", "reaction_energy_eV": {"rev-vdW-DF2": -1.55, "r²SCAN+rVV10": -1.62, "optB88-vdW": -1.47, "RPBE": -1.36}}]}, {"dose": "O2", "sum": "7 O2(g) + 2 CHC* + 2 CH* + C* → 7 CO2(g) + 2 H2(g)", "steps": [{"step": "O2(g) → O2*", "times": "7", "rev-vdW-DF2": [-1.7, 0.0, 5.2, 5.1, 5.1], "r²SCAN+rVV10": [-1.71, 0.0, 5.2, 5.1, 5.1], "optB88-vdW": [-1.73, 0.0, 5.2, 5.1, 5.1], "RPBE": [-0.92, 0.0, 5.2, 5.1, 5.1]}, {"step": "O2* → 2 O*", "times": "7", "rev-vdW-DF2": [-2.72, 0.09, 12.3, 12.4, 12.5], "r²SCAN+rVV10": [-2.93, 0.15, 11.6, 11.9, 12.0], "optB88-vdW": [-2.72, 0.08, 12.4, 12.5, 12.6], "RPBE": [-2.58, 0.11, 12.0, 12.2, 12.3], "bonds_at_the_saddle": "O–O 1.65 Å", "log10_prefactor": 13.2}, {"step": "CHC* + O* → CHCO*", "times": "2", "rev-vdW-DF2": [-0.22, 1.61, -4.2, -1.2, 0.9], "r²SCAN+rVV10": [-0.03, 1.78, -6.0, -2.7, -0.3], "optB88-vdW": [-0.32, 1.57, -3.7, -0.8, 1.3], "RPBE": [-0.56, 1.57, -3.8, -0.9, 1.2], "bonds_at_the_saddle": "C–O 1.90 Å", "log10_prefactor": 13.0}, {"step": "CHCO* → CO* + CH*", "times": "2", "values": "as above"}, {"step": "CH* + O* → HCO*", "times": "4", "rev-vdW-DF2": [0.4, 1.68, -4.6, -1.5, 0.7], "r²SCAN+rVV10": [0.52, 1.84, -6.3, -2.9, -0.4], "optB88-vdW": [0.36, 1.69, -4.6, -1.5, 0.7], "RPBE": [0.28, 1.66, -4.4, -1.3, 0.9], "bonds_at_the_saddle": "C–O 1.81 Å", "log10_prefactor": 13.3}, {"step": "HCO* → CO* + H*", "times": "4", "rev-vdW-DF2": [-1.08, 0.34, 10.3, 10.8, 11.2], "r²SCAN+rVV10": [-1.15, 0.31, 10.7, 11.2, 11.5], "optB88-vdW": [-1.01, 0.39, 9.8, 10.4, 10.9], "RPBE": [-1.15, 0.35, 10.2, 10.8, 11.2], "bonds_at_the_saddle": "C–H 1.19 Å", "log10_prefactor": 13.9}, {"step": "C* + O* → CO*", "rev-vdW-DF2": [-0.96, 1.84, -6.1, -2.7, -0.3], "r²SCAN+rVV10": [-0.79, 2.03, -8.2, -4.4, -1.8], "optB88-vdW": [-1.0, 1.84, -6.1, -2.7, -0.3], "RPBE": [-1.24, 1.8, -5.7, -2.4, 0.0], "bonds_at_the_saddle": "C–O 1.86 Å", "log10_prefactor": 13.5}, {"step": "CO* + O* → CO2*", "times": "7", "rev-vdW-DF2": [0.95, 1.43, -2.1, 0.6, 2.5], "r²SCAN+rVV10": [1.12, 1.54, -3.2, -0.3, 1.7], "optB88-vdW": [0.86, 1.39, -1.6, 1.0, 2.9], "RPBE": [0.38, 1.36, -1.2, 1.3, 3.1], "bonds_at_the_saddle": "O–C 1.78 Å", "log10_prefactor": 13.2}, {"step": "CO2* → CO2(g)", "times": "7", "rev-vdW-DF2": [0.17, 0.17, 12.3, 12.4, 12.5], "r²SCAN+rVV10": [0.27, 0.27, 11.3, 11.6, 11.8], "optB88-vdW": [0.23, 0.23, 11.7, 11.9, 12.1], "RPBE": [-0.11, 0.0, 13.0, 13.1, 13.1], "log10_prefactor": 14.0}, {"step": "2 H* → H2*, with no saddle by assumption", "times": "2", "values": "as above"}, {"step": "H2* → H2(g)", "times": "2", "values": "as above"}]}]}, "competing_reactions": {"fastest_steps_of_each_reactant_and_ligand": {"Rh(C2H4)2(acac)*": [{"step": "Rh(C2H4)2(acac)* → Rh(CH3C(O)CHC(CH2)O)(C2H4)2* + H*", "values": "as above"}, {"step": "Rh(C2H4)2(acac)* → Rh(C2H4)(acac)* + C2H4*", "note": "Its top is the highest of several saddles.", "rev-vdW-DF2": [-0.13, 0.38, 9.3, 10.0, 10.4], "r²SCAN+rVV10": [-0.14, 0.44, 8.7, 9.4, 10.0], "optB88-vdW": [-0.09, 0.43, 8.8, 9.6, 10.1], "RPBE": [-0.2, 0.51, 8.0, 8.9, 9.5], "bonds_at_the_saddle": "Rh–C 2.12 Å", "log10_prefactor": 13.3}, {"step": "Rh(C2H4)2(acac)* → Rh(C2H4)2* + acac*", "rev-vdW-DF2": [0.0, 0.45, 9.1, 9.9, 10.5], "r²SCAN+rVV10": [0.02, 0.56, 7.9, 8.9, 9.7], "optB88-vdW": [0.07, 0.45, 9.0, 9.9, 10.5], "RPBE": [-0.17, 0.38, 9.8, 10.5, 11.0], "bonds_at_the_saddle": "Rh–O 2.90 Å", "log10_prefactor": 13.9}, {"step": "Rh(C2H4)2(acac)* → Rh(C2H4)2(acac)(g)", "rev-vdW-DF2": [2.46, 2.46, -6.2, -1.6, 1.6], "r²SCAN+rVV10": [3.12, 3.12, -13.2, -7.4, -3.3], "optB88-vdW": [2.48, 2.48, -6.4, -1.8, 1.4], "RPBE": [-0.47, 0.0, 13.0, 13.1, 13.1], "log10_prefactor": 20.0}], "O2*": [{"step": "O2* → 2 O*", "values": "as above"}, {"step": "O2* → O2(g)", "rev-vdW-DF2": [1.7, 1.7, -1.0, 2.1, 4.2], "r²SCAN+rVV10": [1.71, 1.71, -1.1, 2.0, 4.1], "optB88-vdW": [1.73, 1.73, -1.3, 1.8, 3.9], "RPBE": [0.92, 0.92, 7.3, 8.9, 10.0], "log10_prefactor": 17.0}], "CH3OH*": [{"step": "CH3OH* → CH3OH(g)", "rev-vdW-DF2": [0.66, 0.66, 9.6, 10.7, 11.4], "r²SCAN+rVV10": [0.82, 0.82, 7.9, 9.2, 10.1], "optB88-vdW": [0.7, 0.7, 9.2, 10.3, 11.1], "RPBE": [0.03, 0.03, 13.0, 13.1, 13.1], "log10_prefactor": 16.5}, {"step": "acac* + CH3OH* → Hacac* + CH3O*", "rev-vdW-DF2": [-0.09, 0.21, 9.6, 9.9, 10.1], "r²SCAN+rVV10": [-0.12, 0.2, 9.8, 10.0, 10.2], "optB88-vdW": [-0.05, 0.22, 9.6, 9.8, 10.0], "RPBE": [0.11, 0.47, 6.9, 7.6, 8.1], "bonds_at_the_saddle": "O–H 1.90 Å, O–H 1.01 Å", "log10_prefactor": 11.8}, {"step": "CH3OH* → CH2OH* + H*", "rev-vdW-DF2": [-0.13, 0.68, 6.4, 7.4, 8.1], "r²SCAN+rVV10": [-0.22, 0.65, 6.8, 7.7, 8.4], "optB88-vdW": [-0.04, 0.79, 5.2, 6.4, 7.3], "RPBE": [0.12, 0.89, 4.1, 5.5, 6.5], "bonds_at_the_saddle": "C–H 1.47 Å", "log10_prefactor": 13.4}], "C2H4*": [{"step": "C2H4* → CH2CH* + H*", "values": "as above"}, {"step": "C2H4* → C2H4(g)", "rev-vdW-DF2": [1.26, 1.26, 3.3, 5.4, 6.9], "r²SCAN+rVV10": [1.49, 1.49, 0.7, 3.3, 5.1], "optB88-vdW": [1.23, 1.23, 3.6, 5.7, 7.2], "RPBE": [0.51, 0.51, 11.2, 12.0, 12.5], "log10_prefactor": 16.5}, {"step": "C2H4* → 2 CH2*", "rev-vdW-DF2": [0.23, 1.23, 0.4, 2.6, 4.1], "r²SCAN+rVV10": [0.11, 1.25, 0.2, 2.4, 3.9], "optB88-vdW": [0.42, 1.32, -0.6, 1.7, 3.4], "RPBE": [0.47, 1.39, -1.3, 1.1, 2.8], "bonds_at_the_saddle": "C–C 1.97 Å", "log10_prefactor": 13.4}], "acac*": [{"step": "acac* → CH3C(O)CHC(CH2)O* + H*", "rev-vdW-DF2": [-0.29, 0.39, 10.5, 11.1, 11.4], "r²SCAN+rVV10": [-0.41, 0.32, 11.2, 11.6, 11.9], "optB88-vdW": [-0.25, 0.46, 9.8, 10.4, 10.9], "RPBE": [-0.26, 0.43, 10.1, 10.7, 11.2], "bonds_at_the_saddle": "C–H 1.42 Å", "log10_prefactor": 14.5}, {"step": "acac* + CH3OH* → Hacac* + CH3O*", "values": "as above"}, {"step": "acac* + O* → CH3C(O)CHC(CH2)O* + OH*", "rev-vdW-DF2": [0.0, 1.11, 3.2, 5.0, 6.3], "r²SCAN+rVV10": [-0.12, 1.1, 3.3, 5.1, 6.4], "optB88-vdW": [0.01, 1.17, 2.5, 4.4, 5.8], "RPBE": [0.04, 1.17, 2.6, 4.5, 5.9], "bonds_at_the_saddle": "C–H 1.43 Å, H–O 1.35 Å", "log10_prefactor": 14.8}]}, "the_precursor_alone": {"about": "One dose and purge of the precursor on the clean face at 400 °C, in rev-vdW-DF2's simulation.", "gases_given_off_less_taken_up_per_nm2": {"H2(g)": 11, "CO(g)": 4.7, "C2H4(g)": 3.1, "Rh(C2H4)2(acac)(g)": -2.4, "C2H2(g)": 0.052, "CH2CO(g)": 0.022}, "left_on_each_nm2": {"C2*": 4.1, "C*": 1.8, "CHC*": 0.056}, "one_of_its_routes": "Rh(C2H4)2(acac)(g) → Rh(s) + 2 C2H4(g) + 2 CO(g) + 7/2 H2(g) + 3/2 C2*", "steps": [{"step": "Rh(C2H4)2(acac)(g) → Rh(C2H4)2(acac)*", "values": "as above"}, {"step": "Rh(C2H4)2(acac)* → Rh(C2H4)2* + acac*", "values": "as above"}, {"step": "acac* → CH3C(O)CHC(CH2)O* + H*", "values": "as above"}, {"step": "CH3C(O)CHC(CH2)O* → CH2C(O)CHC(CH2)O* + H*", "values": "as above"}, {"step": "CH2C(O)CHC(CH2)O* → CH2C(O)CHC(CH)O* + H*", "values": "as above"}, {"step": "CH2C(O)CHC(CH)O* → CH2C(O)CHCO* + CH*", "values": "as above"}, {"step": "Rh(C2H4)2* → Rh(C2H4)* + C2H4*", "values": "as above"}, {"step": "CH2C(O)CHCO* → CH2C(CH)O* + CO*", "values": "as above"}, {"step": "CH2C(CH)O* → CH2C(C)O* + H*", "values": "as above"}, {"step": "CH2C(C)O* → CH2CO* + C*", "values": "as above"}, {"step": "Rh(C2H4)* → Rh* + C2H4*", "values": "as above"}, {"step": "CH2CO* → CHCO* + H*", "values": "as above"}, {"step": "CHCO* → CO* + CH*", "values": "as above"}, {"step": "C2H4* → C2H4(g)", "times": "2", "values": "as above"}, {"step": "CO* → CO(g)", "times": "2", "values": "as above"}, {"step": "CH* → C* + H*", "times": "1/2", "rev-vdW-DF2": [0.28, 1.03, 3.5, 5.2, 6.4], "r²SCAN+rVV10": [0.17, 0.98, 3.9, 5.6, 6.8], "optB88-vdW": [0.35, 1.09, 2.8, 4.6, 5.9], "RPBE": [0.37, 1.1, 2.7, 4.5, 5.9], "bonds_at_the_saddle": "C–H 1.61 Å", "log10_prefactor": 14.2}, {"step": "CH* + C* → CHC*", "times": "3/2", "rev-vdW-DF2": [0.45, 1.33, -1.1, 1.3, 3.1], "r²SCAN+rVV10": [0.57, 1.42, -2.1, 0.5, 2.4], "optB88-vdW": [0.45, 1.31, -1.0, 1.5, 3.2], "RPBE": [0.42, 1.3, -0.8, 1.6, 3.3], "bonds_at_the_saddle": "C–C 2.29 Å", "log10_prefactor": 13.0}, {"step": "CHC* → C2* + H*", "times": "3/2", "rev-vdW-DF2": [0.56, 1.32, 0.6, 2.9, 4.5], "r²SCAN+rVV10": [0.49, 1.31, 0.7, 2.9, 4.5], "optB88-vdW": [0.6, 1.36, 0.2, 2.6, 4.2], "RPBE": [0.59, 1.35, 0.3, 2.6, 4.2], "bonds_at_the_saddle": "C–H 1.63 Å", "log10_prefactor": 14.5}, {"step": "2 H* → H2*, with no saddle by assumption", "times": "7/2", "values": "as above"}, {"step": "H2* → H2(g)", "times": "7/2", "values": "as above"}, {"step": "Rh* → Rh(s)", "values": "as above"}]}, "by_thermodynamics": {"about": "Each reactant's most favourable overall reaction by itself or with the film, whatever its rate, among the calculated solids and this network's gases, by rev-vdW-DF2's free energy at 300 °C.", "Rh(C2H4)2(acac)": {"reaction": "Rh(C2H4)2(acac)(g) → Rh(s) + 17/4 C(s) + CO2(g) + 15/4 CH4(g)", "electronic energy, and free energy at 200, 300 and 400 °C with each gas at 1 bar, in eV": {"rev-vdW-DF2": [-3.92, -6.36, -6.82, -7.26], "r²SCAN+rVV10": [-3.89, -6.33, -6.79, -7.23], "optB88-vdW": [-3.87, -6.32, -6.78, -7.22], "RPBE": [-3.81, -6.25, -6.71, -7.15]}, "agreement": "The functionals agree on the sign at 300 °C, where they differ by up to 0.11 eV, or 2% of its mean size."}, "O2": {"reaction": "Rh(s) + O2(g) → RhO2(s)", "electronic energy, and free energy at 200, 300 and 400 °C with each gas at 1 bar, in eV": {"rev-vdW-DF2": [-2.83, -1.84, -1.65, -1.45], "r²SCAN+rVV10": [-3.03, -2.04, -1.85, -1.66], "optB88-vdW": [-3.05, -2.07, -1.87, -1.68], "RPBE": [-1.83, -0.85, -0.65, -0.46]}, "agreement": "The functionals agree on the sign at 300 °C, where they differ by up to 1.22 eV, or 81% of its mean size."}, "CH3OH": {"reaction": "CH3OH(g) → 1/4 CO2(g) + 3/4 CH4(g) + 1/2 H2O(g)", "electronic energy, and free energy at 200, 300 and 400 °C with each gas at 1 bar, in eV": {"rev-vdW-DF2": [-0.68, -0.99, -1.04, -1.09], "r²SCAN+rVV10": [-0.7, -1.01, -1.06, -1.11], "optB88-vdW": [-0.68, -0.99, -1.04, -1.1], "RPBE": [-0.78, -1.09, -1.15, -1.2]}, "agreement": "The functionals agree on the sign at 300 °C, where they differ by up to 0.11 eV, or 10% of its mean size."}}, "decomposition_in_the_gas": {"method": "Single points in Gaussian bases in our DFT code, on PBE0-D3(BJ) structures, for the single steps that a search with the learned potential OrbMol-v2 found likeliest. Saddles have transition-state theory's rates, and bonds that break without one a ceiling, from rejoining at every collision. The rates are for 10 Pa of the vapour in 100 Pa of N2, and are forward ones alone, so less is lost where the products rejoin. Surfaces, chains and routes of several steps aren't counted, and can be far faster. Against 5 measured rates of silanes' and aluminium alkyls' eliminations at high pressure, the rates were off by a mean factor of 18.1 in ωB97M-V, 19.8 in PBE0-D3(BJ) and 86.0 in r²SCAN-D4. As free-energy barriers, in ωB97M-V, 8 differences between them of over 0.2 eV (0.68 on average) were 29% off, and 100% had the right sign. So ωB97M-V missed our pass mark (tenfold, with differences under 50% off and 85% right in sign). No transition metal's rate was checked, nor the slowing at low pressure. These rates aren't in the simulation.", "Rh(C2H4)2(acac)": {"fastest_at_400_°C": "Rh(C2H4)2(acac) → Rh(C2H4)(acac) + C2H4", "log10 of a ceiling on the calculated channels' forward rate per second at 200, 300 and 400 °C": {"ωB97M-V": [1.4, 4.4, 6.1], "PBE0-D3(BJ)": [0.0, 3.3, 5.5], "r²SCAN-D4": [-1.6, 2.0, 4.5], "ωB97M(2)": [-1.4, 2.2, 4.6], "CCSD(T)": [-1.0, 2.5, 4.9]}}, "O2": {"fastest_at_400_°C": "O2 → 2 O", "log10 of a ceiling on the calculated channels' forward rate per second at 200, 300 and 400 °C": {"ωB97M-V": [-48.3, -38.7, -32.0], "PBE0-D3(BJ)": [-49.1, -39.4, -32.5], "r²SCAN-D4": [-51.4, -41.2, -34.1], "ωB97M(2)": [-47.9, -38.4, -31.7], "CCSD(T)": [-45.8, -36.6, -30.2]}}, "CH3OH": {"fastest_at_400_°C": "CH3OH → CH3 + OH", "log10 of a ceiling on the calculated channels' forward rate per second at 200, 300 and 400 °C": {"ωB97M-V": [-27.2, -20.1, -15.0], "PBE0-D3(BJ)": [-26.3, -19.3, -14.4], "r²SCAN-D4": [-24.5, -17.9, -13.2], "ωB97M(2)": [-27.5, -20.3, -15.2], "CCSD(T)": [-26.8, -19.7, -14.8]}}}}, "simulated_growth": {"about": "Simulated every 25 °C. Growth is the metal's atoms a nm² in the last cycle, and counts from 0.15. It's unlimited, as in chemical vapour deposition, if it's over 30 or if a dose of the precursor by itself still deposits over a quarter as much after 200 to 1,900 s of it, on the shared steps, which lack any traps or routes that this cycle's add. That deposit may then still be changing, by tenfold or more. What one reactant deposits otherwise is named at about that share, and etching is a net loss of the metal. Such rates assume an endless supply of gas. Self-limited growth needn't be saturated, since the cycle may clear the residues that stop a reactant by itself. A window is where growth is self-limited, the metal's share of the deposit is within 9 at.% of the film's, the precursor doesn't go on depositing with its residues, and no foreign solid is named. One is named only if it's favoured at the end of every dose (in unlimited growth, of the precursor's), among the elements and the incomplete set of compounds, nearly all binary, that were calculated. The face also has to hold over one atom a nm² of each of its foreign elements, even if only in whole ligands, so a solid may be favoured within a window too. Of several, the one that gains most for each of its atoms is named, though another may be more stable. All four functionals put every checked deposition from a halide, a carbonyl or RuO4 too far uphill, by about half of its enthalpy's mean size, so a lack of growth, or etching, may be false even where they agree.", "doubt": "Its outcome depends on steps whose tops weren't found. The precursor's carbon has no sink in the model's main runs, so any that stays shuts the face, and limits the growth by assumption. A lack of deposition by the precursor alone, or a window's upper end, is therefore no sign that it's stable. In the other limit, if its carbon can also become graphite with no barrier, which may be too easy, the precursor alone first goes on depositing at 150 °C in rev-vdW-DF2. Only bare C atoms and chains become graphite, so any other fragments can jam the face, and delay that by over 100 K. RhO2 leaves as fast as its vapour pressure in the model allows at 350 to 400 °C in RPBE. That rate is an upper bound, and the pressure can be several powers of ten off, so any etching, onset or end of growth there is unsure. Up to 400 °C the film is etched as RhO2 in only some functionals (375 to 400 °C in RPBE), so that may be their error. At 375 °C that gas's vapour pressure is about 1e-17 Pa in rev-vdW-DF2, 1e-23 Pa in r²SCAN+rVV10, 1e-18 Pa in optB88-vdW and 1e-5 Pa in RPBE. Whether rev-vdW-DF2 has a window rests on which adsorbates are assumed to crowd each other.", "rev-vdW-DF2": {"outcomes": {"50 °C": "no growth of Rh, with solid C favoured", "75 °C": "self-limited growth, with solid C favoured", "100 to 650 °C": "self-limited growth"}, "°C": [100, 150, 200, 250, 300, 350, 400], "Rh in a cycle": [0.81, 0.7, 1.7, 3.0, 2.5, 2.3, 2.3], "Rh from the precursor alone, with no sink for its carbon": [0, 0, 0, 0, 0, 0, 0], "Rh from the precursor alone, if its residues can form solids, and its carbon graphite, with no barrier": [0.028, 0.38, 3.2, 44, 410, 2700, 13000], "C left in broken ligands by its first dose": [14, 13, 10, 9.7, 10, 10, 10], "at_50_°C_where_the_cycles_give_no_growth": {"left_on_each_nm2": {"O*": 9.6, "CH*": 4.5, "CH3C*": 2.2, "CH3C(O)O*": 0.91}, "most_limiting_step": "CH* + O* → HCO*, in the dose and purge of O2. Its barrier on the bare face is 1.68 eV. Made ten times faster both ways, it raises the growth a few cycles later from 0.03 to 0.087, the most of 30 tried that pile up no residue. Over the last 20 of 200 more cycles the mean growth is 0.083 with that haste, and 0.03 without."}}, "r²SCAN+rVV10": {"outcomes": {"50 to 75 °C": "no growth of Rh, with solid C favoured", "100 to 200 °C": "self-limited growth, with solid C favoured", "225 to 650 °C": "self-limited growth"}, "°C": [100, 150, 200, 250, 300, 350, 400], "Rh in a cycle": [0.17, 1.2, 1.2, 3.4, 3.3, 2.9, 2.7], "Rh from the precursor alone, with no sink for its carbon": [0, 0, 0, 0, 0, 0.0064, 0.0066], "Rh from the precursor alone, if its residues can form solids, and its carbon graphite, with no barrier": [0.016, 0.027, 1.5, 25, 250, 1800, 8900], "C left in broken ligands by its first dose": [16, 15, 12, 12, 11, 11, 12], "at_75_°C_where_the_cycles_give_no_growth": {"left_on_each_nm2": {"O*": 14, "CH3C*": 5.1, "H*": 2.2, "CH*": 2.1}}}, "optB88-vdW": {"outcomes": {"50 °C": "no growth of Rh, with solid C favoured", "75 °C": "self-limited growth, with solid C favoured", "100 to 650 °C": "self-limited growth"}, "°C": [100, 150, 200, 250, 300, 350, 400], "Rh in a cycle": [1.1, 0.95, 3.4, 3.1, 2.5, 2.7, 2.9], "Rh from the precursor alone, with no sink for its carbon": [0, 0, 0, 0.0062, 0.011, 0.013, 0.017], "Rh from the precursor alone, if its residues can form solids, and its carbon graphite, with no barrier": [0.0087, 0.78, 13, 170, 1400, 8500, 39000], "C left in broken ligands by its first dose": [15, 13, 12, 11, 11, 11, 11], "at_50_°C_where_the_cycles_give_no_growth": {"left_on_each_nm2": {"O*": 9.5, "CH3C(O)O*": 2.3, "CH*": 2.3, "CH2C(O)CHC(CH2)O*": 0.97}, "most_limiting_step": "The face is still slowly filling with O, of which the doses remove less than they bring."}}, "RPBE": {"outcomes": {"50 to 300 °C": "no growth of Rh, with solid RhO2 favoured", "325 to 350 °C": "no growth of Rh", "375 to 650 °C": "etching"}, "°C": [100, 150, 200, 250, 300, 350, 400], "Rh in a cycle": [0, 0, 0, 0, 0, -0.074, -1.5], "Rh from the precursor alone, with no sink for its carbon": [0, 0, 0, 0, 0, 0, 0], "Rh from the precursor alone, if its residues can form solids, and its carbon graphite, with no barrier": [0, 0, 0, 0, 0, 0, 0], "C left in broken ligands by its first dose": [0, 0, 0, 0, 0, 0, 0], "at_350_°C_where_the_cycles_give_no_growth": {"left_on_each_nm2": {"O*": 8.0}}}, "rev-vdW-DF2, if every adsorbate crowds every other": {"50 to 225 °C": "no growth of Rh, with solid C favoured", "250 to 400 °C": "no growth of Rh, with solid RhO2 favoured", "425 to 650 °C": "self-limited growth"}}, "one_simulated_cycle": {"about": "Cycle 3 of rev-vdW-DF2's simulation at 250 °C, on each nm². Only the largest amounts are given.", "doses": [{"dose": "Rh(C2H4)2(acac)", "gases_given_off_less_taken_up": {"CO(g)": 13, "H2(g)": 8.0, "C2H4(g)": 5.8, "Rh(C2H4)2(acac)(g)": -3.0, "CO2(g)": 0.0091}, "left_after_its_purge": {"CH*": 3.9, "CHC*": 2.0, "C*": 0.5, "C2*": 0.44}}, {"dose": "O2", "gases_given_off_less_taken_up": {"O2(g)": -17, "CO2(g)": 9.5, "H2O(g)": 2.2, "H2(g)": 0.82}, "left_after_its_purge": {"O*": 13}}, {"dose": "CH3OH", "gases_given_off_less_taken_up": {"H2(g)": 39, "CH3OH(g)": -22, "CO2(g)": 8.6, "CO(g)": 5.5, "H2O(g)": 4.2, "HCHO(g)": 0.008}, "left_after_its_purge": {"CO*": 7.3}}]}, "simulated_window_up_to_400_°C": {"rev-vdW-DF2": "100 to 400 °C", "r²SCAN+rVV10": "225 to 400 °C", "optB88-vdW": "100 to 400 °C", "RPBE": "none", "agreement": "The functionals disagree on whether there is one.", "rev-vdW-DF2, if every adsorbate crowds every other": "none", "rev-vdW-DF2, if the steps whose tops weren't found have no barrier": "150 to 400 °C", "what the precursor's own deposition leaves of each window if its carbon can also become graphite with no barrier": {"rev-vdW-DF2": "100 to 125 °C", "r²SCAN+rVV10": "none", "optB88-vdW": "100 to 125 °C"}, "caveat": "Within rev-vdW-DF2's window, a long dose of the precursor by itself favours solid C. It might go on decomposing on that solid, which the model can't show, so a real window may end far lower.", "solids_within_a_cycle": "At 250 °C rev-vdW-DF2 favours solid C after Rh(C2H4)2(acac), by 1.01 eV an atom; and RhO2 after O2, by 0.38 eV an atom; and C after CH3OH, by 0.21 eV an atom. The model keeps such atoms on top, for another dose to remove, so a real film may be less pure, or that solid.", "self-limited growth, without the window's other conditions": {"rev-vdW-DF2": "75 to 400 °C", "r²SCAN+rVV10": "100 to 400 °C", "optB88-vdW": "75 to 400 °C", "RPBE": "none"}}}